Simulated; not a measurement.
{"formula": "VIrSn", "space_group": "F-43m", "property": "effective masses", "method": {"name": "r²SCAN without spin–orbit coupling or phonons, as the bare bands' conductivity masses, averaged over each edge's carriers at 300 K", "program": "The DFT code and BoltzTraP2 26.3.1"}, "notes": ["The distance to the next band is the least at one k-point, among the states within 0.1 eV of the edge.", "Spin–orbit coupling on its heavy atoms can change the masses markedly.", "Spin–orbit coupling splits a degenerate valence top, and in our tests on nine cubic crystals made the holes' density-of-states mass 1.8 times lighter.", "The remaining notes are on the crystal's structure and ground state.", "In an intermetallic compound, boride, carbide or silicide of a transition metal, the gap in r²SCAN can be too wide as well as too narrow."], "caution": "Some of these results are doubtful; see the notes after them.", "structure": {"cell": {"a": 6.05}, "sites": [["V", "4a", 0, 0, 0], ["Ir", "4c", 0.25, 0.25, 0.25], ["Sn", "4b", 0.5, 0.5, 0.5]], "relaxed_in": "r²SCAN", "starting_structure": "a calculated one from the Alexandria database"}, "values": {"electron_mass_mₑ": 0.51, "electron_density_of_states_mass_mₑ": 1.1, "effective_density_of_conduction_states_at_300_K_per_cm3": 2.9e+19, "conduction_bottom_at": "X", "distance_to_the_next_conduction_band_eV": 0.81, "hole_mass_mₑ": 1.0, "hole_density_of_states_mass_mₑ": 4.3, "effective_density_of_valence_states_at_300_K_per_cm3": 2.3e+20, "valence_top_at": "L", "distance_to_the_next_valence_band_eV": 0.0}, "ground_state": {"method": "r²SCAN", "program": "dft", "energy_above_hull_meV_per_atom": 40, "magnetic_order": "none"}, "notes_on_the_results": {"notes": ["Two bands meet at the valence top, to within 5 meV.", "The gap of these bands, 0.55 eV, is well under HSE06's with spin–orbit coupling, 1.17, so their edges may be other states than the real ones, or have other shapes."], "on_the_method": {"known_error": "These bands' gap is far from HSE06's, which our tests don't cover, and a light band's mass can then be off by a factor of two or more."}}, "run_times": {"this_property": ["r²SCAN single point with band energies, 6 runs (3 atoms, 432 k-points): from 6 s (bands at 45 k-points) to 13 s (bands at 320 k-points) on 4 vCPUs (AMD EPYC), summing to 54 s.", "BoltzTraP2, band interpolation and Boltzmann transport (3 atoms, 4 bands, 528 irreducible k-points): 53 s on 4 vCPUs (AMD EPYC).", "Together these used 7.1 vCPU-minutes."]}}